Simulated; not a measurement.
{"formula": "BaSrPtAl", "space_group": "R3m", "property": "Bader charges", "method": {"name": "r²SCAN+rVV10, with Bader's analysis of the density", "program": "our DFT code", "known_error": "In our tests on over 100 crystals, our DFT code's and VASP's mean charges of an element differed by 0.01 e in the median, and by about 0.3 e at most, in perchlorates, where our DFT code's match a calculation with all the electrons."}, "notes": ["A Bader charge is not an oxidation state: in a salt it's usually smaller, and in an alloy it also counts how the atoms share the space.", "Our own script averages the atoms' charges, and gives any maximum of the density on a bond between two like atoms of a non-metal or metalloid to those atoms.", "Electrons between the atoms, as in an electride, count as an atom's unless the density has a maximum there.", "The values leave out spin–orbit coupling."], "caution": "The crystal's structure or ground state is in some doubt; see the notes after the results.", "structure": {"cell": {"a": 4.364, "c": 25.437}, "sites": [["Ba", "3a", 0, 0, 0], ["Sr", "3a", 0, 0, 0.1752], ["Pt", "3a", 0, 0, 0.7582], ["Al", "3a", 0, 0, 0.425]], "relaxed_in": "r²SCAN+rVV10", "starting_structure": "a calculated one from the Alexandria database"}, "values": {"mean_charges_e": {"Ba": 0.87, "Sr": 0.91, "Pt": -2.85, "Al": 1.07}, "mean_basin_volumes_Å3": {"Ba": 42.3, "Sr": 37.7, "Pt": 42.2, "Al": 17.5}}, "ground_state": {"method": "r²SCAN+rVV10", "program": "our DFT code", "energy_above_hull_meV_per_atom": 56, "magnetic_order": "ferromagnetic", "kind_of_order_is_decided_in_this_method": false}, "notes_on_the_results": {"notes": ["The remaining notes are on the crystal's structure and ground state.", "The magnetic order is undecided, since no order with opposed spins was tried. DFT often gives a metal weak moments that the real one lacks, so this one's may not be real."]}, "run_times": {"this_property": ["Our DFT code, r²SCAN+rVV10 single point with Bader charges (4 atoms, 1,728 k-points, spin-polarised): 49 s on 16 vCPUs (AMD EPYC)."]}}